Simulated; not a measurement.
{"formula": "Au3SnSb2", "space_group": "I4/mmm", "property": "Mössbauer parameters", "of": {"nucleus": "121Sb"}, "method": {"name": "r²SCAN", "program": "dft", "known_error": "In our tests its isomer shifts missed 16 measured ones by 0.5 mm/s on average, and its quadrupole couplings missed 83 measured ones of various elements, three of them Sb's, by 10% in the median."}, "notes": ["The parameters are for atoms at rest. Velocities are for the γ ray of 37.13 keV. The coupling is eQVzz, for the ground level's tabulated quadrupole moment Q of −543 mb (Stone, IAEA, INDC(NDS)-0833, 2021).", "The isomer shift is against InSb, from the density at the nucleus by a straight line that is fitted to the measured shifts of 16 sites. In our tests that line put InSb itself at +0.47 mm/s, and not at zero. How well it ranks similar crystals hasn't been tested.", "Spin–orbit coupling is left out, which can move the gradients at and beside Au, Sn and Sb. In our tests it moved some heavy elements' by next to nothing, and Bi's in Bi₂Se₃ by over half."], "values": {"sites": {"Sb": {"isomer_shift_mm_per_s": -1.59, "quadrupole_coupling_mm_per_s": 3.64, "Vzz_1e21_V_per_m2": -8.3, "asymmetry": 0, "Vzz_axis": "along c (towards a neighbouring Au)"}}}, "structure": {"cell": {"a": 4.01, "c": 17.399}, "sites": [["Au", "2a", 0, 0, 0], ["Au", "4e", 0, 0, 0.3307], ["Sn", "2b", 0, 0, 0.5], ["Sb", "4e", 0, 0, 0.1577]], "relaxed_in": "r²SCAN", "starting_structure": "a calculated one from the Alexandria database"}, "ground_state": {"method": "r²SCAN", "program": "dft", "energy_above_hull_meV_per_atom": 18, "magnetic_order": "none"}, "notes_on_the_results": {"notes": ["By Löwdin's projections, Sb's valence shell holds 1.84 s and 3.45 p electrons, of which the p orbital along the axis of Vzz holds 1.20 electrons, and the two across it 1.12 each on average. These counts move charge from anions to cations, so they compare only between sites with like neighbours, and to about 0.03 electron. In our tests an imbalance of under 0.2 electron followed the gradient poorly. In a few test crystals an s electron was worth about −19 mm/s of shift, and a p electron +1."]}, "run_times": {"this_property": ["r²SCAN single point with electric field gradients (6 atoms, 3,087 k-points): 11 s on 16 vCPUs (AMD EPYC).", "r²SCAN single point with electric field gradients (6 atoms, 1,600 k-points): 22 s on 4 vCPUs (AMD EPYC).", "r²SCAN single point (6 atoms, 576 k-points): 15 s on 4 vCPUs (AMD EPYC).", "Together these used 5.4 vCPU-minutes."]}}